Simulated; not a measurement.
{"formula": "C14H22O8P2S2", "space_group": "P-1", "property": "refractive index and optical absorption", "method": {"name": "r²SCAN+rVV10 by independent particles, moved to HSE06's gap, without excitons, local fields, phonons or spin–orbit coupling", "program": "dft", "known_error": "In our tests on three crystals of molecules or rare-gas atoms the refractive index was 6 to 9% too high, partly because their relaxed cells are denser than the measured ones."}, "notes": ["Local fields, which are strong in a molecule or a molecular ion, would lower the index most along its bonds, and can halve the birefringence, though they hardly changed a carbonate's.", "The onsets rest on HSE06's gap, which is too narrow in such crystals, and leave out excitons, which lower a real edge and so take back much of that error, or reverse it. In our two tests, that gap lay 0.3 and 0.4 eV above the measured edge of absorption.", "Coordinates of k are in the reciprocal axes of the conventional cell.", "The remaining notes are on the crystal's structure and ground state.", "In a crystal of molecules, the gap in r²SCAN+rVV10 was typically 35 to 45% narrower than by G₀W₀ in our tests."], "structure": {"cell": {"a": 6.693, "b": 8.678, "c": 8.713, "alpha": 73.9, "beta": 72.38, "gamma": 76.18}, "sites": [["C", "2i", 0.0293, 0.0468, 0.0434], ["C", "2i", 0.107, 0.9293, 0.8005], ["C", "2i", 0.2182, 0.114, 0.9708], ["C", "2i", 0.2368, 0.6516, 0.171], ["C", "2i", 0.2919, -0.0054, 0.737], ["C", "2i", 0.3019, 0.4173, 0.4392], ["C", "2i", 0.3469, 0.0876, 0.8215], ["H", "2i", 0.0892, 0.6153, 0.1771], ["H", "2i", 0.2033, -0.0003, 0.4044], ["H", "2i", 0.1512, 0.38, 0.4554], ["H", "2i", 0.1783, 0.5683, 0.7894], ["H", "2i", 0.2124, 0.7289, 0.2571], ["H", "2i", 0.2616, 0.1886, 0.0324], ["H", "2i", 0.3074, 0.7119, 0.045], ["H", "2i", 0.2809, 0.5218, 0.4924], ["H", "2i", 0.3952, 0.9738, 0.6196], ["H", "2i", 0.4106, 0.3156, 0.4916], ["H", "2i", 0.4898, 0.1411, 0.7672], ["P", "2i", 0.0473, 0.8172, 0.6797], ["O", "2i", 0.0316, 0.64, 0.7803], ["O", "2i", 0.1863, 0.1157, 0.3352], ["O", "2i", 0.2101, 0.828, 0.5164], ["O", "2i", 0.3805, 0.4602, 0.7902], ["S", "2i", 0.4226, 0.4726, 0.2225]], "relaxed_in": "r²SCAN+rVV10", "starting_structure": "a measured one from the Crystallography Open Database"}, "values": {"refractive_index_at_long_wavelengths": 1.74, "electronic_permittivity": 3.03, "refractive_index_at_589_nm": 1.79, "refractive_index_at_589_nm_by_polarisation": {"at 50° from b": 1.62, "at 36° from c": 1.81, "at 45° from a": 1.92}, "birefringence_at_long_wavelengths": 0.249, "birefringence_at_589_nm": 0.295, "abbe_number": 21, "onset_of_direct_absorption_at_1_per_μm_eV": 3.97, "onset_above_band_gap_eV": 0.07, "onset_of_direct_absorption_at_10_per_μm_eV": 3.98, "direct_absorption_at_589_nm_per_μm": 0, "efficiency_of_an_ideal_solar_cell_0.5_μm_thick_by_direct_absorption_percent": 0.0}, "ground_state": {"method": "r²SCAN+rVV10", "program": "dft", "energy_above_hull_meV_per_atom": 136, "magnetic_order": "none"}, "notes_on_the_results": {"notes": ["Every transition is moved up by 0.69 eV, which makes the least direct gap 3.97 eV, as in HSE06. The band gap in HSE06 is 3.90 eV, and without phonons nothing is absorbed between the two.", "The transition across r²SCAN+rVV10's least direct gap, at the zone-boundary point k = (0, 0, 0.5), is weak: its Kane energy 2|p|²/m is 0.80 eV, as a mean over polarisations. The first transition at that point whose mean Kane energy is 1 eV or more lies 0.81 eV higher. But absorption is strong just above that gap, so the transition across the least direct gap doesn't describe the edge.", "Some polarisation reaches 1 per μm at 3.97 eV, and at 5.41 eV all of them do, a spread of 1.44 eV. The first polarisation lies at 32° from c and the last at 52° from a, 77° apart. In between, the strongest absorption falls back to 0.00 per μm, at 4.61 eV.", "Up to 11 eV, the mean ε₂, smoothed by 0.1 eV, has peaks of 2.0 at 4.1 eV, 3.7 at 4.8 eV, 1.7 at 5.9 eV and 1.9 at 6.8 eV.", "The remaining notes are on the crystal's structure and ground state.", "Its volume ends 6% smaller than in the measured structure from which it began. The calculation leaves out thermal and zero-point expansion."]}, "run_times": {"this_property": ["HSE06 single point with band energies (48 atoms, 12 k-points, bands at 6 k-points): 12 s on 16 vCPUs (AMD EPYC).", "r²SCAN+rVV10 single point with independent-particle optics (48 atoms, 45 k-points, 187 bands, k·p interpolation between the k-points): 29 s on 16 vCPUs (AMD EPYC).", "r²SCAN+rVV10 single point with independent-particle optics (48 atoms, 45 k-points, 1 k-point for the optics, 67 empty bands): 16 s on 16 vCPUs (AMD EPYC).", "Together these used 15 vCPU-minutes."]}}